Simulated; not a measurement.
{"formula": "TaPdTe2", "space_group": "P2_1/c", "property": "orbital make-up of the electronic states", "method": {"name": "r²SCAN+rVV10, with Löwdin's projections of the states", "program": "our DFT code", "known_error": "In our tests on 61 crystals, our DFT code and VASP agreed within 0.05 eV on a centre and 1 point on a share nine times in ten, but another choice of orbitals often changes a share by 10 to 60% of itself, and typically moves a centre by 0.1 eV, or by 0.3 for an early metal's d and 0.7 for a metal's p."}, "notes": ["Our DFT code projects the states on free atoms' orbitals, made orthogonal by Löwdin's method, and our own script averages over energy, so counts and shares are approximate.", "A shell's centre is the mean energy of the middle 80% of its filled states, over all its element's atoms, and its marks are the means around their 10% and 90% points. Its count includes its share of the bonds, so a formally empty shell has one too.", "Energies are from the Fermi level, and states are counted down to −12 eV, or −17 for Ta 5d, Te 5s and Te 5p. A shell may have gaps between its marks, so its centre is a mean and needn't be a level. Weight in a distant band can pull a mark far out, and the centre too.", "Densities of states are of both spins, and are converged to about 5%, except beside narrow peaks and in dips. Those at the Fermi level are averaged over about 0.1 eV, so beside a steep edge they take in its tail.", "The rest of the states lies in shells that aren't named, such as most elements' outer s, or in no orbital, as between the atoms. Most metals' empty p shells aren't projected on, so their neighbours' counts and shares take in part of that weight.", "These states are calculated without spin–orbit coupling, which would split Ta 5d and Te 5p."], "values": {"filled_shells": {"Pd 4d": {"electrons_per_atom": 9.2, "centre_eV": -3.94, "lower_mark_eV": -5.7, "upper_mark_eV": -1.7}, "Ta 5d": {"electrons_per_atom": 4.0, "centre_eV": -2.75, "lower_mark_eV": -6.9, "upper_mark_eV": -0.5}, "Te 5s": {"electrons_per_atom": 1.8, "centre_eV": -11.77, "lower_mark_eV": -12.8, "upper_mark_eV": -6.4}, "Te 5p": {"electrons_per_atom": 4.2, "centre_eV": -3.57, "lower_mark_eV": -6.0, "upper_mark_eV": -1.2}}, "states_at_the_fermi_level_per_eV_per_atom": 0.33, "mean_states_per_eV_per_atom_in_ranges_from_the_fermi_level": {"−1.5 to 0 eV": 0.57, "−0.3 to 0 eV": 0.45, "0 to 0.3 eV": 0.35, "0 to 1.5 eV": 0.45}, "shares_at_the_fermi_level_percent": {"Ta 5d": 60, "Te 5p": 22, "Pd 4d": 12, "Te 5s": 1, "the rest": 5}, "states_at_the_fermi_level_per_eV_per_atom_of_its_element": {"Pd 4d": 0.16, "Ta 5d": 0.79, "Te 5s": 0.006, "Te 5p": 0.15}}, "structure": {"cell": {"a": 8.401, "b": 6.339, "c": 8.339, "beta": 118.31}, "sites": [["Pd", "4e", 0.1277, 0.145, 0.0588], ["Ta", "4e", 0.0196, 0.519, 0.8054], ["Te", "4e", 0.2234, 0.7278, 0.137], ["Te", "4e", 0.3253, 0.2389, 0.4074]], "relaxed_in": "r²SCAN+rVV10", "starting_structure": "a calculated one from the Alexandria database"}, "ground_state": {"method": "r²SCAN+rVV10", "program": "our DFT code", "energy_above_hull_meV_per_atom": 51, "magnetic_order": "none"}, "notes_on_the_results": {"notes": ["Within 1.5 eV of the Fermi level the density of states, per eV and atom and averaged over about 0.1 eV, is highest (0.94) at −1.40 eV. Within 1.5 eV of the Fermi level it is lowest (0.27) at +0.65 eV."]}, "run_times": {"this_property": ["Our DFT code, r²SCAN+rVV10 single point with density of states (16 atoms, 150 k-points, 891-point k-mesh for the density of states): 2.1 min on 16 vCPUs (Intel Xeon)."]}}